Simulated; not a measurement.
{"material": "amorphous Zn₆₇Ge₂₈Al₅ oxide", "nominal_atomic_percent": {"Al": 2.17, "Ge": 12.15, "O": 56.62, "Zn": 29.07}, "how_its_cells_were_made": "The learned potential PET-MAD-S 1.6 cooled 6 melts of about 98 atoms (starting temperature 3100 to 3500 K) at 67 to 76 K/ps, with its pressure corrected to DFT's, to 45% of their starting temperature, and then to 300 K in a few ps. VASP, in r²SCAN+rVV10 without spin, then relaxed each glass's atoms and volume at 0 K. Springs kept the hot anions from pairing. So fast a quench leaves more disorder than a real glass has, and the composition may really crystallise or unmix.", "cell": "Number 6 of 6. One cell's values scatter about the glass's.", "atoms_in_the_cell": {"Al": 2, "Ge": 12, "O": 56, "Zn": 29}, "structure": {"method": "A learned potential's quench, last relaxed in r²SCAN+rVV10 by our DFT code.", "cubic_cell_side_angstrom": 10.817, "positions_angstrom": {"Al": [[6.92, 1.04, 3.64], [8.36, 6.8, 8.53]], "Ge": [[1.34, 5.19, 1.86], [3.18, 1.07, 9.92], [3.67, 0.0, 4.61], [1.55, 10.11, 2.41], [5.27, 1.89, 6.43], [5.4, 3.72, 2.41], [3.19, 8.86, 8.53], [1.4, 3.04, 5.91], [5.36, 7.9, 5.15], [2.16, 8.41, 5.23], [8.54, 1.27, 6.08], [9.42, 7.99, 0.44]], "O": [[5.36, 0.79, 7.77], [5.31, 6.54, 6.26], [0.9, 5.57, 0.2], [10.34, 1.1, 6.07], [7.1, 10.72, 2.17], [7.82, 7.84, 1.13], [8.61, 5.0, 0.95], [1.67, 2.09, 7.37], [9.63, 9.66, 10.68], [8.61, 1.05, 4.25], [6.69, 3.09, 9.58], [5.28, 0.2, 3.76], [1.65, 8.65, 3.36], [9.59, 6.93, 9.83], [10.76, 7.8, 1.51], [6.87, 6.78, 9.42], [1.93, 9.71, 0.76], [9.25, 1.92, 0.78], [3.72, 2.64, 9.4], [1.37, 2.22, 4.37], [8.33, 5.32, 7.62], [0.08, 4.21, 5.87], [1.45, 3.43, 1.8], [5.67, 4.77, 1.03], [4.6, 0.44, 10.78], [5.63, 7.63, 3.43], [6.84, 2.71, 2.77], [5.24, 3.58, 6.9], [0.49, 5.69, 3.3], [6.58, 8.94, 5.76], [1.45, 1.39, 10.39], [2.72, 4.24, 5.85], [7.79, 0.45, 9.68], [2.76, 10.58, 8.77], [0.12, 9.99, 8.3], [2.95, 6.83, 4.78], [4.26, 2.46, 2.02], [2.22, 8.3, 7.16], [2.53, 7.81, 9.76], [1.96, 10.31, 5.35], [8.88, 8.47, 3.96], [3.79, 1.51, 5.55], [8.98, 8.15, 7.56], [8.12, 10.56, 6.89], [4.77, 4.73, 3.66], [8.38, 2.59, 7.23], [6.66, 1.64, 5.41], [1.56, 4.65, 8.4], [2.95, 0.28, 2.94], [10.02, 3.46, 9.27], [4.9, 8.7, 8.27], [0.49, 7.64, 5.5], [2.81, 6.22, 1.69], [0.22, 0.41, 2.4], [4.0, 9.11, 5.2], [4.21, 5.37, 9.03]], "Zn": [[8.25, 3.33, 1.59], [7.0, 3.96, 7.82], [8.98, 10.07, 8.62], [6.02, 1.23, 9.57], [5.06, 4.03, 10.14], [7.09, 6.09, 0.44], [7.35, 8.75, 2.81], [9.97, 5.01, 10.43], [6.19, 9.93, 7.34], [2.65, 2.47, 3.02], [3.32, 4.0, 7.86], [10.59, 1.01, 4.16], [2.32, 5.89, 9.56], [4.02, 6.53, 3.08], [10.48, 7.55, 3.49], [4.93, 0.48, 1.85], [1.27, 5.7, 5.16], [0.29, 2.03, 1.15], [8.57, 2.27, 9.58], [1.05, 2.95, 9.1], [0.15, 8.25, 7.35], [8.53, 8.81, 5.76], [1.07, 0.27, 6.99], [5.33, 6.76, 8.3], [9.78, 4.09, 7.37], [1.82, 7.72, 0.8], [4.49, 4.95, 5.54], [8.36, 0.14, 0.76], [0.7, 10.24, 10.13]]}}, "density": {"method": "The volume that VASP's r²SCAN+rVV10 gave after the learned potential's quench.", "known_error": "It was 4% from the measured density (root mean square) in 45 oxide glasses and dense films.", "g_per_cm3": 4.88}, "thermal_conductivity": {"method": "Calculated by the harmonic theory of Allen and Feldman, in r²SCAN+rVV10 without spin, by our plane-wave PAW DFT code. That relaxed the cell's atoms again at its volume, to 0.003 eV/Å, and found its force constants by perturbation theory, at 500 eV and Γ. They were interpolated to 4×4×4 wavevectors, with the long-ranged forces of the Born charges. A mode's diffusivity sums its couplings to the others by the heat flux, and we gave that sum's delta function a Gaussian's standard deviation of 1 meV, which is four spacings of the lower half of the modes. The modes have Bose–Einstein statistics, and the structure is frozen at every temperature. Anharmonicity, the long free paths of sound waves, any electrons' heat and a film's interfaces are left out.", "known_error": "It usually reads low, and it failed its check on films. For about 55 bulk oxide glasses at room temperature, it gave a median 0.8 of the measured value, and 0.65 to 1.1 for eight in ten. About a quarter of those were measured as diffusivities, which we multiplied by our own heat capacities. For 19 oxide and nitride films the median was 0.8 too, but that range was 0.5 to 1.6, and it predicted the changes between one laboratory's films no better than assuming none. In–Zn and In–Ga–Zn oxides read 0.45 to 0.75, and no oxide of Hf or Zr could be checked. Other temperatures are nearly unchecked, and the cold values can be much lower still, as Si₃N₄'s was at 100 K.", "at_300_k_w_per_m_k": 0.716, "along_x_y_and_z_at_300_k_w_per_m_k": [0.738, 0.7, 0.711], "by_temperature_w_per_m_k": {"100 K": 0.42, "150 K": 0.543, "200 K": 0.624, "250 K": 0.678, "300 K": 0.716, "400 K": 0.763, "500 K": 0.789, "600 K": 0.804}}, "dielectric_response": {"method": "Perturbation theory in r²SCAN+rVV10 by our DFT code, on a shifted 2×2×2 mesh, with the ions' part from the harmonic modes at Γ. One soft mode can dominate that part in a cell.", "known_error": "These weren't themselves checked against measurements. In 356 oxide cells both constants were a median 2% above those of a method in VASP, whose static constant erred by about 25% against measured oxides. That one was 1.6 to 1.8 times too high for five of nine films with much La or Zr, and only 0.4 to 0.6 of the four highest measured constants, those of Nb₂O₅, SrTa₂O₆, LaLuO₃ and a bismuth borate.", "electronic_dielectric_constant": 3.54, "static_dielectric_constant": 9.72, "mean_born_charges_e": {"Al": 2.76, "Ge": 3.34, "O": -1.9, "Zn": 2.1}}, "run_times": ["r²SCAN+rVV10 relaxation, perturbation theory with a field and Allen–Feldman sums in our DFT code (99 atoms): 639 s on 16 vCPUs (AMD EPYC)."]}